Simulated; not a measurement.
{"material": "I4/mmm In(001) on P4₂/nmc ZrO₂(001)", "family": "metals on semiconductors and insulators", "design": {"substrate": "ZrO2 P4_2/nmc", "film": "In", "fit": 1}, "method": "One abrupt interface between two stoichiometric slabs in vacuum, at 0 K, with the film strained to the substrate. Indices are on the axes of each space group's standard setting. Each crystal was relaxed beforehand in r²SCAN+rVV10 in VASP. The learned potential PET-MAD ranked its faces and endings, and with D3 chose the arrangement, and but for magnetic metals and some other magnets set the film's thinning and inner displacements and each slab's far face, which DFT holds as they are. r²SCAN+rVV10 in our DFT code (PAW, 480 eV, dipole correction) relaxed up to 6 Å on each side of the interface, and the same atoms of each slab alone, for up to three pairs of endings. The values are those of the pair with the highest work of separation less the cost of its two cuts, which is the potential's less what the bare slabs gain in DFT. Band edges are those of the unstrained bulk crystals in HSE06, plus any spin–orbit shift from r²SCAN in VASP, lined up by the atoms' potentials in each slab's middle, and followed to the interface along any field there.", "check_against_measurements": {"summary": "The barriers were compared with published measurements on 249 pairs, whatever face was measured and with a pair's two barriers related by its measured gap, and were 0.45 eV off for electrons and 0.53 for holes (root mean square), with the largest misses on wide gaps. Their differences between two substrates under one metal beat predicting none, though for electrons only narrowly without the gaps of over 5 eV, but those between two metals on one substrate didn't: they were 0.44 eV off against 0.38, though 70% of those measured at 0.2 eV or more had the right sign. The works were compared with those of 62 pairs, mostly from liquid drops on ceramics or glass and then raised by 28% (the median by which the solid metals' calculated surface energies exceed their liquids' measured surface tensions), and were 0.76 J/m² too high on average, most of all on nitrides, SiC and diamond, and their differences were worse than predicting none (1.04 against 0.54 J/m²). The dipole is unchecked. Where two metals' barriers were calculated to differ by 0.65 eV or more, the measured difference was typically a third of that, so a ranking of metals is the calculation's, and may not hold in real contacts. The 25 electron barriers that were calculated at 0.6 eV or less, with 1.5 eV or more for holes, were 0.5 eV too low on average. About a fifth of the library was added after this comparison: most of its magnets, ordered alloys and semimetals, every crystal of over 24 atoms, and those with Pr, Nd or a noble gas. Eleven electron barriers with those metals, seven of them Cr's, were then 0.77 eV off, or 0.43 without Cr on BN, which was 2.2 eV too low. Three more were stopped unfinished.", "properties": {"electron barrier": {"bar": "missed, with an error in a change of substrate of 0.63 eV, against a bar of 0.40 and 1.31 for predicting no change", "least_change_taken_as_resolved": "0.65 eV"}, "hole barrier": {"bar": "missed, with an error in a change of substrate of 0.80 eV, against a bar of 0.40 and 1.71 for predicting no change", "least_change_taken_as_resolved": "0.8 eV"}}, "failed": {"a barrier's change between two metals on one substrate": "an error of 0.44 eV, against a bar of 0.40 and 0.38 for predicting no change", "work of separation": "an error in a change of 1.04 J/m², against a bar of 0.45 and 0.54 for predicting no change"}}, "warnings": ["Nothing tests how far the two crystals would react in time, or whether this interface could be grown. Other faces, endings or oxygen contents can give very different values."], "caution": "Some of these results are doubtful; see the notes after them.", "substrate": {"formula": "ZrO2", "space_group": "P4_2/nmc", "face": "(001)", "cells_in_the_ending": 1, "outer_planes_before_relaxing": "O, Zr at 1.0 Å, O at 2.1 Å, O at 2.6 Å", "on_the_relaxed_bare_face": "each element's outermost atom lies at a depth of 0.0 Å for O and 0.9 Å for Zr", "hse06_gap_eV": 5.69, "r2scan_rvv10_gap_without_spin_orbit_coupling_eV": 4.58, "spin_orbit_coupling_included": true, "bare_ionisation_energy_eV": 8.89, "bare_electron_affinity_eV": 3.19}, "film": {"formula": "In", "space_group": "I4/mmm", "face": "(001)", "cells_in_the_ending": 1, "outer_planes_before_relaxing": "In, In at 2.4 Å", "note": "The lattice lengths are the unstrained crystal's, and the bare levels the strained film's.", "bare_work_function_eV": 3.9}, "fit": "5 cells of In(001) on 4 of ZrO₂(001), with [2-10] along [100], in 51.7 Å² and 109 atoms; the film is strained by −2.7% and −2.7% in the plane and +6.0% along its normal", "values": {"electron_barrier_eV": 0.94, "hole_barrier_eV": 4.76, "work_of_separation_J_per_m2": 0.39, "shortest_distance_across_A": 2.43, "interface_dipole_eV": -0.23}, "standard_errors": {}, "definitions": {"electron_barrier_eV": "The substrate's conduction edge less the Fermi level.", "hole_barrier_eV": "The Fermi level less the substrate's valence edge.", "work_of_separation_J_per_m2": "The energy to part the interface into two relaxed slabs, with the film still strained.", "shortest_distance_across_A": "The shortest distance between an atom of the substrate and one of the film.", "interface_dipole_eV": "How far joining raises the film's levels against the substrate's, from where a common vacuum level puts them."}, "search": ["the learned potential PET-MAD, with D3's dispersion, relaxed 32 placings, and has a work of separation of 0.55 J/m² for this one", "ZrO₂ ends, before relaxing and in one cell of its face, in O, Zr at 1.0 Å, O at 2.1 Å, O at 2.6 Å"], "other_endings": [], "bonding": "shortest distance across 2.43 Å (In–O, the film's atom first); contacts within 1.17 times their covalent radii and 0.7 Å of both atoms' shortest: In–O 1.9 per nm² at 2.43 Å, In–Zr 3.9 per nm² at 3.44–3.65 Å", "structure": {"cell_A": [[7.192, 0.0, 0.0], [0.0, 7.192, 0.0], [0.0, 0.0, 43.2]], "symbols": "O Zr O O Zr O O Zr O O Zr O O Zr O O Zr O O Zr O O Zr O O Zr O O Zr O O Zr O O Zr O O Zr O O Zr O O Zr O O Zr O O Zr O O Zr O O Zr O O Zr O O Zr O O Zr O O Zr O O Zr O O Zr O O Zr O O Zr O O Zr O In In In In In In In In In In In In In In In In In In In In In In In In In", "substrate_atoms": 84, "positions_from_the_learned_potential_A": [[1.78, 0.01, 6.55], [1.78, 1.8, 7.5], [7.18, 1.81, 8.43], [1.78, 0.01, 9.17], [7.17, 0.0, 10.14], [7.19, 1.8, 11.14], [1.8, 0.0, 11.75], [1.8, 1.8, 12.76], [0.0, 1.8, 13.8], [1.8, 0.0, 14.32], [0.0, 0.0, 15.36], [0.0, 1.8, 16.4], [1.8, 0.0, 16.92], [1.8, 1.8, 17.96], [7.19, 1.83, 19.01], [1.79, 0.03, 19.58], [0.0, 0.01, 20.54], [7.0, 1.81, 21.57], [1.5, 0.01, 22.32], [1.28, 1.8, 23.22], [6.73, 1.74, 24.2], [1.78, 3.6, 6.55], [1.78, 5.4, 7.5], [7.18, 5.4, 8.43], [1.78, 3.6, 9.17], [7.17, 3.6, 10.14], [7.19, 5.4, 11.14], [1.8, 3.6, 11.75], [1.8, 5.39, 12.76], [0.0, 5.39, 13.8], [1.8, 3.6, 14.32], [0.0, 3.6, 15.36], [0.0, 5.39, 16.4], [1.8, 3.6, 16.92], [1.8, 5.39, 17.96], [0.0, 5.42, 19.02], [1.78, 3.62, 19.59], [0.0, 3.61, 20.55], [6.88, 5.41, 21.55], [1.48, 3.61, 22.36], [1.77, 5.41, 23.21], [7.15, 5.47, 24.19], [5.38, 0.01, 6.55], [5.38, 1.8, 7.5], [3.58, 1.81, 8.43], [5.38, 0.01, 9.17], [3.58, 0.0, 10.14], [3.59, 1.8, 11.14], [5.39, 0.0, 11.75], [5.39, 1.8, 12.76], [3.6, 1.8, 13.8], [5.39, 0.0, 14.32], [3.6, 0.0, 15.36], [3.6, 1.8, 16.4], [5.39, 0.0, 16.92], [5.39, 1.8, 17.96], [3.59, 1.83, 19.02], [5.38, 0.03, 19.59], [3.59, 0.01, 20.56], [3.4, 1.82, 21.58], [5.09, 0.02, 22.33], [4.9, 1.81, 23.24], [3.12, 1.79, 24.22], [5.38, 3.6, 6.55], [5.38, 5.4, 7.5], [3.58, 5.4, 8.43], [5.38, 3.6, 9.17], [3.58, 3.6, 10.14], [3.59, 5.4, 11.14], [5.39, 3.6, 11.75], [5.39, 5.39, 12.76], [3.6, 5.39, 13.8], [5.39, 3.6, 14.32], [3.6, 3.6, 15.36], [3.6, 5.39, 16.4], [5.39, 3.6, 16.92], [5.39, 5.39, 17.96], [3.6, 5.42, 19.02], [5.38, 3.62, 19.59], [3.6, 3.61, 20.55], [3.28, 5.4, 21.56], [5.09, 3.61, 22.37], [5.41, 5.42, 23.21], [3.55, 5.49, 24.21], [6.89, 0.22, 36.65], [6.17, 5.25, 34.19], [6.88, 0.22, 31.74], [6.18, 5.34, 29.27], [6.83, 0.41, 26.58], [1.13, 4.53, 36.65], [0.41, 2.37, 34.19], [1.13, 4.53, 31.74], [0.39, 2.32, 29.32], [1.14, 4.34, 26.93], [4.01, 5.97, 36.65], [3.29, 3.81, 34.19], [4.01, 5.97, 31.74], [3.28, 3.82, 29.35], [3.87, 5.94, 26.54], [5.45, 3.09, 36.65], [4.73, 0.93, 34.19], [5.45, 3.09, 31.74], [4.69, 0.92, 29.24], [5.38, 3.3, 26.97], [2.57, 1.65, 36.65], [1.85, 6.68, 34.19], [2.57, 1.66, 31.74], [1.84, 6.69, 29.18], [2.72, 1.63, 26.62]], "relaxed_positions_A": [[1.78, 0.01, 6.55], [1.78, 1.8, 7.5], [7.18, 1.81, 8.43], [1.78, 0.01, 9.17], [7.17, 0.0, 10.14], [7.19, 1.8, 11.14], [1.8, 0.0, 11.75], [1.8, 1.8, 12.76], [0.0, 1.8, 13.8], [1.8, 0.0, 14.32], [0.0, 0.0, 15.36], [0.0, 1.8, 16.4], [1.8, 0.0, 16.92], [1.8, 1.8, 17.96], [7.19, 1.78, 18.96], [1.79, -0.01, 19.55], [0.0, 0.01, 20.54], [7.13, 1.81, 21.5], [1.62, -0.01, 22.21], [1.39, 1.78, 23.17], [6.87, 1.6, 24.12], [1.78, 3.6, 6.55], [1.78, 5.4, 7.5], [7.18, 5.4, 8.43], [1.78, 3.6, 9.17], [7.17, 3.6, 10.14], [7.19, 5.4, 11.14], [1.8, 3.6, 11.75], [1.8, 5.39, 12.76], [0.0, 5.39, 13.8], [1.8, 3.6, 14.32], [0.0, 3.6, 15.36], [0.0, 5.39, 16.4], [1.8, 3.6, 16.92], [1.8, 5.39, 17.96], [0.0, 5.39, 18.97], [1.78, 3.6, 19.57], [0.0, 3.62, 20.57], [6.92, 5.41, 21.52], [1.56, 3.64, 22.33], [1.83, 5.43, 23.23], [7.19, 5.59, 24.12], [5.38, 0.01, 6.55], [5.38, 1.8, 7.5], [3.58, 1.81, 8.43], [5.38, 0.01, 9.17], [3.58, 0.0, 10.14], [3.59, 1.8, 11.14], [5.39, 0.0, 11.75], [5.39, 1.8, 12.76], [3.6, 1.8, 13.8], [5.39, 0.0, 14.32], [3.6, 0.0, 15.36], [3.6, 1.8, 16.4], [5.39, 0.0, 16.92], [5.39, 1.8, 17.96], [3.59, 1.8, 18.99], [5.36, 0.0, 19.57], [3.59, 0.02, 20.6], [3.46, 1.83, 21.58], [5.17, 0.04, 22.31], [4.97, 1.82, 23.31], [3.15, 1.64, 24.19], [5.38, 3.6, 6.55], [5.38, 5.4, 7.5], [3.58, 5.4, 8.43], [5.38, 3.6, 9.17], [3.58, 3.6, 10.14], [3.59, 5.4, 11.14], [5.39, 3.6, 11.75], [5.39, 5.39, 12.76], [3.6, 5.39, 13.8], [5.39, 3.6, 14.32], [3.6, 3.6, 15.36], [3.6, 5.39, 16.4], [5.39, 3.6, 16.92], [5.39, 5.39, 17.96], [3.6, 5.37, 18.97], [5.38, 3.59, 19.57], [3.6, 3.61, 20.57], [3.41, 5.39, 21.55], [5.2, 3.58, 22.35], [5.43, 5.42, 23.21], [3.59, 5.57, 24.17], [7.21, 0.51, 36.74], [6.49, 5.54, 34.29], [7.21, 0.51, 31.83], [6.1, 5.1, 29.01], [6.85, 0.15, 26.53], [1.45, 4.83, 36.74], [0.73, 2.66, 34.29], [1.45, 4.83, 31.83], [0.37, 2.29, 29.0], [1.19, 4.34, 26.65], [4.33, 6.26, 36.74], [3.61, 4.1, 34.29], [4.33, 6.27, 31.83], [3.3, 3.66, 29.1], [3.93, 5.9, 26.55], [5.77, 3.39, 36.74], [5.05, 1.23, 34.29], [5.77, 3.39, 31.83], [4.79, 0.8, 29.22], [5.39, 3.15, 26.46], [2.89, 1.95, 36.74], [2.17, 6.98, 34.29], [2.89, 1.95, 31.83], [1.79, 6.58, 29.29], [2.65, 1.48, 26.65]], "largest_force_eV_per_A": 0.064}, "notes_on_the_results": {"known_limit": "Against measurements of liquid metals on crystals with a gap, this method's works of separation did worse than predicting no change. They are those of ideal, clean faces, and can be many times the measured ones, above all on diamond, SiC and nitrides. ", "warnings": ["The calculated cell of In differs in shape from its measured one by over 5%, so the fit and the strains may not be the real crystal's.", "In the joined cell, through much of the slab of In, some distances between neighbours have changed by about 0.5 Å beyond any strain, so it may no longer have the structure that is named."]}, "run_times": ["structure search with the learned potential PET-MAD and D3 (109 atoms): 176 s on 16 vCPUs (AMD EPYC).", "r²SCAN+rVV10 potentials and edges of a bulk crystal in our DFT code (6 atoms): 4 s on 16 vCPUs (AMD EPYC).", "HSE06 band edges of a bulk crystal in our DFT code (6 atoms): 6 s on 16 vCPUs (AMD EPYC).", "r²SCAN+rVV10 relaxation of a slab in our DFT code, 3 runs (25 to 109 atoms): 23 to 275 s each on 16 vCPUs (AMD EPYC, Intel Xeon).", "r²SCAN+rVV10 single point of a slab in our DFT code, 3 runs (25 to 109 atoms): 34 to 243 s each on 16 vCPUs (AMD EPYC)."]}